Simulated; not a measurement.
{"material": "amorphous SiO₂/largely crystalline HfO₂ with an oxide layer of 50% Dy and 50% V", "family": "dipole layers between amorphous silica and largely crystalline hafnia", "design": {"dopant": "Dy", "codopant": "V", "share": 50}, "added_cations_1e14_per_cm2": {"Dy": 3.63, "V": 3.63}, "method": "Learned potentials made this structure. NEP89 quenched the two films, and PET-MAD relaxed them, and then, with every mass set to 25 u, melted the middle of the stack at 5000 K, held it at 3200 K for 4.5 ps, cooled it to 1400 K in 9 ps and then to 100 K, and relaxed it. r²SCAN in our DFT code at 500 eV (PAW, Γ point, dipole correction) then relaxed it for up to 12 steps, towards 0.12 eV/Å. Atoms tagged 0 stayed where the potentials put them, and those tagged 2 moved as one body. The undoped stacks' and crystalline oxides' values were calculated beforehand in our DFT code, with the same PAW files. A threshold shift is the vacuum step of a blank, which is the same stack with a layer of HfO₂, less this stack's. The learned potential is poor for open 4f shells, so it melted Y in place of Dy, and only the DFT relaxation tells the two apart. There Dy is trivalent, with its 4f electrons held in the core, so their levels are left out of the gap.", "check_against_measurements": "This method missed its check: for six elements, differences between mean shifts were 0.32 V off, where 0.25 was allowed and predicting no change gives 0.44. That supports a large change's direction, and not its size. The other quantities are unchecked. Measured with Dy alone, in other stacks: about −0.25 V from a 1 nm cap, of which an unknown share reached the interface (Van Elshocht et al., Journal of Vacuum Science and Technology B 27, 209, 2009). No measured shift was compared for V.", "limits": "There is no silicon channel, gate metal or fixed charge, and the layer was put at the interface by hand. The potentials have no explicit long-range electrostatics. PET-MAD's energies favour large dipoles more than r²SCAN's do, so it probably exaggerates differences between layers. The slab's free faces can set its gap. The melt's height is fixed by an assumed volume for each oxide, which the added thickness mostly repeats.", "note": "This is one small glass. Its step scatters from glass to glass by 0.6 to 1.2 V, depending on the layer, so only the mean of many is a prediction. A state's shares are as our DFT code divides it among the atoms, and another division would give other shares.", "caution": "Some of these results are doubtful; see the notes after them.", "zero_of_the_shifts": "The blank only adds HfO₂ to HfO₂, which should shift nothing, yet its vacuum step lies 0.26 ± 0.05 V from that of the stack with no layer, for an unknown cause. So the zero of these shifts is unsure by about that much, and those from the blank were mostly more negative than the measured ones.", "threshold_shift_of_all_cells_V": {"mean": -0.297, "standard_error": 0.083, "cells": 126, "mean_from_the_stack_with_no_layer": -0.037}, "r2SCAN": {"vacuum_step_hafnia_less_silica_eV": 0.277, "slab_gap_eV": 2.619, "highest_filled_state_shares": {"O": 0.94, "Si": 0.0, "Hf": 0.05, "V": 0.01, "Dy": 0.0}, "lowest_empty_state_shares": {"O": 0.28, "Si": 0.0, "Hf": 0.02, "V": 0.68, "Dy": 0.01}, "threshold_shift_V": -1.161, "largest_force_left_eV_per_angstrom": 0.073, "dopants": {"Dy": {"effective_coordination_number": 6.25, "oxygen_bond_angstrom": 2.294, "share_of_its_oxygens_on_Si": 0.0, "share_of_its_oxygens_on_Hf": 0.75}, "V": {"effective_coordination_number": 3.67, "oxygen_bond_angstrom": 1.711, "share_of_its_oxygens_on_Si": 0.0, "share_of_its_oxygens_on_Hf": 0.53}}, "Si_O_Si_bridges": 48, "oxygens_on_one_Si": 0, "O_O_bonds": 0}, "structure_from_the_learned_potentials": {"cell_angstrom": [10.5, 10.5, 30.0], "elements": "O Si O O O O Si O O O Si O O Si O O Si Si Si O O Si O O O Si Si O Si O O O Si O O Si Si O O Si O Si O Si O O O O Si Si O O Si O O Si O O Si O O O O O O O Si O O O Si O O O Hf O O O O O Hf O O Hf O O Hf O O O Hf O O O Hf O O O Hf O Hf O O O O O O O O O O O Hf O O Hf Hf Hf O O Hf O O Hf Hf Hf Hf Hf Hf Hf O O O Hf Hf Hf O O O O O O Hf O V O O O V O O O O O V O Dy Dy O O O V O O Dy O O Dy", "tags": "010010001011001101110100101100110100100110001000000100100001011101101111112212221112112212212112212111222112122222112122222121222111111121111212111111111111111111111111", "positions_angstrom": [[7.891, 5.193, 6.54], [9.302, 1.732, 10.633], [6.822, 0.282, 8.27], [1.609, 0.13, 8.22], [1.86, 1.54, 10.507], [0.536, 1.276, 6.099], [8.693, 3.921, 7.204], [8.406, 7.182, 8.241], [3.49, 8.963, 12.171], [0.491, 7.145, 8.134], [8.727, 4.729, 10.291], [7.793, 1.697, 10.096], [2.058, 3.404, 5.59], [9.74, 7.282, 9.18], [9.643, 6.082, 10.334], [7.063, 8.919, 10.144], [4.563, 2.6, 8.478], [2.336, 7.952, 11.634], [3.213, 5.081, 11.681], [7.218, 5.004, 10.772], [5.439, 8.671, 7.973], [9.954, 9.304, 11.44], [3.94, 5.146, 5.451], [1.858, 6.798, 5.86], [2.993, 5.199, 10.068], [4.308, 0.776, 6.15], [5.951, 5.976, 11.18], [0.884, 8.673, 11.926], [6.03, 9.64, 9.124], [7.02, 7.79, 6.067], [6.0, 9.753, 12.387], [3.927, 1.071, 12.111], [7.302, 1.797, 8.536], [9.843, 8.723, 9.913], [4.41, 7.724, 5.705], [0.564, 7.515, 6.537], [7.077, 8.686, 11.765], [9.622, 7.086, 5.909], [4.414, 2.258, 5.401], [3.163, 2.202, 11.231], [9.809, 0.473, 11.512], [1.221, 1.483, 9.022], [6.127, 2.892, 8.576], [3.434, 6.524, 6.187], [4.816, 5.169, 12.015], [3.928, 3.719, 7.524], [5.436, 10.142, 5.792], [4.317, 1.161, 7.742], [8.194, 6.815, 6.661], [3.628, 3.622, 5.935], [8.135, 2.38, 7.252], [8.496, 8.849, 18.904], [0.884, 2.815, 6.519], [3.536, 6.479, 7.797], [10.138, 1.665, 9.274], [1.424, 10.497, 6.598], [8.848, 4.271, 8.765], [2.868, 0.084, 5.862], [5.616, 8.594, 6.356], [9.257, 3.363, 11.305], [0.703, 9.109, 6.28], [6.576, 7.173, 12.062], [2.758, 3.553, 12.074], [4.816, 10.153, 10.093], [10.112, 3.799, 6.431], [4.084, 2.642, 9.996], [3.6, 6.547, 9.382], [1.507, 2.741, 8.035], [5.171, 6.597, 9.883], [8.624, 8.83, 12.246], [4.547, 10.108, 11.711], [2.706, 7.756, 10.04], [10.265, 0.348, 17.049], [6.708, 6.093, 20.895], [10.112, 0.666, 23.069], [8.365, 10.05, 22.782], [10.077, 0.934, 20.917], [6.613, 9.728, 24.594], [8.363, 7.326, 22.59], [8.36, 2.077, 22.583], [10.013, 4.448, 18.298], [9.932, 3.374, 20.074], [1.405, 8.158, 15.411], [4.862, 8.581, 24.172], [10.12, 6.229, 21.077], [0.97, 5.952, 18.841], [1.361, 8.582, 24.175], [1.361, 4.804, 22.785], [9.75, 4.623, 14.03], [4.861, 10.051, 22.78], [8.361, 3.328, 24.169], [3.303, 3.466, 20.396], [8.362, 4.802, 22.783], [2.957, 8.606, 20.204], [8.426, 7.435, 20.486], [3.113, 2.035, 24.539], [3.116, 7.286, 24.547], [1.55, 3.377, 18.578], [6.612, 5.915, 23.074], [8.783, 2.142, 14.288], [10.049, 10.114, 19.253], [0.903, 8.61, 18.585], [4.859, 4.803, 22.784], [6.608, 7.287, 24.542], [6.611, 2.036, 24.537], [5.033, 6.203, 19.018], [3.155, 1.028, 20.973], [4.858, 7.328, 22.587], [3.012, 6.188, 20.891], [4.859, 2.077, 22.583], [10.108, 2.034, 24.542], [1.361, 10.052, 22.782], [3.111, 0.666, 23.068], [1.358, 7.33, 22.593], [4.907, 1.315, 18.626], [8.334, 2.24, 20.501], [8.363, 8.58, 24.173], [0.778, 7.159, 17.082], [3.11, 9.728, 24.595], [1.358, 2.079, 22.585], [4.86, 3.328, 24.169], [10.113, 9.727, 24.598], [10.109, 7.285, 24.551], [1.21, 7.381, 20.486], [10.111, 5.918, 23.077], [1.528, 2.282, 20.438], [1.36, 3.33, 24.171], [6.613, 0.664, 23.067], [3.11, 5.918, 23.076], [4.828, 2.182, 20.524], [10.163, 8.74, 20.773], [7.858, 7.712, 14.893], [6.574, 0.948, 20.919], [1.372, 1.784, 17.243], [4.873, 7.602, 20.425], [6.74, 5.111, 18.939], [6.611, 4.476, 24.597], [6.606, 8.599, 20.642], [4.899, 8.882, 18.631], [8.608, 5.866, 19.127], [2.816, 7.225, 17.504], [10.111, 4.475, 24.599], [2.996, 9.056, 18.216], [3.11, 4.476, 24.599], [7.953, 8.342, 16.434], [6.11, 2.067, 16.25], [9.749, 8.474, 16.501], [0.489, 0.034, 14.442], [8.706, 3.546, 13.379], [1.386, 0.834, 19.034], [10.117, 5.652, 16.583], [3.242, 2.38, 16.518], [6.643, 3.406, 20.084], [2.223, 10.338, 16.68], [0.701, 9.704, 15.78], [5.014, 3.974, 17.894], [8.159, 5.517, 15.587], [3.119, 5.121, 18.906], [7.969, 4.051, 17.45], [7.274, 6.929, 17.194], [8.417, 1.101, 18.839], [4.816, 2.412, 17.219], [7.277, 4.267, 13.86], [2.463, 6.426, 12.29], [6.641, 10.069, 19.004], [7.298, 9.926, 16.666], [10.247, 2.904, 16.882], [8.41, 1.702, 16.542]]}, "structure_after_r2SCAN": {"cell_angstrom": [10.5, 10.5, 30.0], "elements": "O Si O O O O Si O O O Si O O Si O O Si Si Si O O Si O O O Si Si O Si O O O Si O O Si Si O O Si O Si O Si O O O O Si Si O O Si O O Si O O Si O O O O O O O Si O O O Si O O O Hf O O O O O Hf O O Hf O O Hf O O O Hf O O O Hf O O O Hf O Hf O O O O O O O O O O O Hf O O Hf Hf Hf O O Hf O O Hf Hf Hf Hf Hf Hf Hf O O O Hf Hf Hf O O O O O O Hf O V O O O V O O O O O V O Dy Dy O O O V O O Dy O O Dy", "tags": "010010001011001101110100101100110100100110001000000100100001011101101111112212221112112212212112212111222112122222112122222121222111111121111212111111111111111111111111", "positions_angstrom": [[7.891, 5.193, 6.54], [9.331, 1.731, 10.601], [6.822, 0.282, 8.27], [1.609, 0.13, 8.22], [1.849, 1.576, 10.507], [0.536, 1.276, 6.099], [8.693, 3.921, 7.204], [8.406, 7.182, 8.241], [3.526, 8.991, 12.135], [0.491, 7.145, 8.134], [8.751, 4.738, 10.283], [7.814, 1.747, 10.091], [2.058, 3.404, 5.59], [9.74, 7.282, 9.18], [9.665, 6.089, 10.328], [7.072, 8.914, 10.119], [4.563, 2.6, 8.478], [2.376, 7.972, 11.632], [3.24, 5.095, 11.698], [7.249, 5.002, 10.779], [5.439, 8.671, 7.973], [9.98, 9.307, 11.418], [3.94, 5.146, 5.451], [1.858, 6.798, 5.86], [3.015, 5.205, 10.081], [4.308, 0.776, 6.15], [5.981, 5.976, 11.176], [0.909, 8.675, 11.896], [6.03, 9.64, 9.124], [7.02, 7.79, 6.067], [6.034, 9.782, 12.364], [3.974, 1.106, 12.086], [7.302, 1.797, 8.536], [9.855, 8.729, 9.889], [4.41, 7.724, 5.705], [0.564, 7.515, 6.537], [7.092, 8.704, 11.741], [9.622, 7.086, 5.909], [4.414, 2.258, 5.401], [3.165, 2.22, 11.239], [9.832, 0.472, 11.477], [1.221, 1.483, 9.022], [6.127, 2.892, 8.576], [3.434, 6.524, 6.187], [4.85, 5.172, 12.013], [3.928, 3.719, 7.524], [5.436, 10.142, 5.792], [4.317, 1.161, 7.742], [8.194, 6.815, 6.661], [3.628, 3.622, 5.935], [8.135, 2.38, 7.252], [9.914, 9.142, 18.523], [0.884, 2.815, 6.519], [3.536, 6.479, 7.797], [10.129, 1.617, 9.221], [1.424, 10.497, 6.598], [8.848, 4.271, 8.765], [2.868, 0.084, 5.862], [5.616, 8.594, 6.356], [9.413, 3.389, 11.2], [0.703, 9.109, 6.28], [6.592, 7.193, 12.042], [2.781, 3.57, 12.08], [4.83, 10.171, 10.084], [10.112, 3.799, 6.431], [4.067, 2.657, 9.982], [3.622, 6.544, 9.386], [1.507, 2.741, 8.035], [5.201, 6.572, 9.865], [8.636, 8.847, 12.198], [4.575, 10.14, 11.709], [2.738, 7.761, 10.033], [11.669, 0.657, 16.698], [8.157, 6.425, 20.529], [11.56, 1.022, 22.713], [9.813, 10.406, 22.426], [11.539, 1.275, 20.549], [8.061, 10.084, 24.238], [9.811, 7.682, 22.234], [9.808, 2.432, 22.226], [11.466, 4.769, 17.957], [11.34, 3.706, 19.706], [2.726, 8.484, 14.993], [6.31, 8.936, 23.815], [11.576, 6.564, 20.714], [2.426, 6.268, 18.468], [2.809, 8.938, 23.818], [2.809, 5.159, 22.428], [10.813, 4.731, 13.637], [6.309, 10.407, 22.423], [9.809, 3.683, 23.812], [4.736, 3.805, 20.042], [9.81, 5.157, 22.426], [4.373, 8.953, 19.869], [9.862, 7.752, 20.128], [4.561, 2.391, 24.182], [4.564, 7.642, 24.191], [2.976, 3.671, 18.225], [8.06, 6.271, 22.717], [9.829, 2.256, 14.024], [11.478, 10.434, 18.898], [2.331, 8.932, 18.231], [6.308, 5.159, 22.427], [8.056, 7.643, 24.186], [8.059, 2.391, 24.18], [6.452, 6.536, 18.674], [4.606, 1.368, 20.607], [6.306, 7.683, 22.231], [4.449, 6.53, 20.518], [6.308, 2.432, 22.226], [11.556, 2.39, 24.185], [2.809, 10.408, 22.425], [4.559, 1.022, 22.711], [2.806, 7.685, 22.236], [6.319, 1.633, 18.29], [9.768, 2.571, 20.162], [9.811, 8.935, 23.817], [2.223, 7.486, 16.718], [4.558, 10.084, 24.238], [2.806, 2.435, 22.228], [6.308, 3.683, 23.812], [11.561, 10.082, 24.242], [11.557, 7.64, 24.194], [2.647, 7.712, 20.136], [11.559, 6.273, 22.72], [2.988, 2.568, 20.081], [2.808, 3.686, 23.814], [8.062, 1.02, 22.71], [4.558, 6.274, 22.719], [6.28, 2.55, 20.177], [11.586, 9.079, 20.407], [9.278, 7.972, 14.685], [8.011, 1.289, 20.564], [2.794, 2.109, 16.875], [6.279, 7.948, 20.066], [8.172, 5.461, 18.598], [8.059, 4.832, 24.24], [8.032, 8.924, 20.288], [6.3, 9.229, 18.3], [10.067, 6.164, 18.794], [4.245, 7.633, 17.129], [11.559, 4.831, 24.242], [4.4, 9.45, 17.89], [4.558, 4.832, 24.242], [9.376, 8.629, 16.23], [7.521, 2.343, 15.935], [11.165, 8.786, 16.22], [1.816, 0.371, 14.078], [9.61, 3.694, 13.222], [2.842, 1.113, 18.655], [11.559, 5.962, 16.213], [4.664, 2.677, 16.158], [8.089, 3.74, 19.737], [3.613, 10.655, 16.272], [2.082, 10.045, 15.416], [6.436, 4.279, 17.574], [9.544, 5.816, 15.348], [4.555, 5.441, 18.559], [9.408, 4.348, 17.126], [8.658, 7.188, 16.963], [9.841, 1.401, 18.509], [6.23, 2.721, 16.884], [8.314, 4.49, 13.898], [2.515, 6.456, 12.289], [8.054, 10.398, 18.697], [8.702, 10.2, 16.372], [11.668, 3.215, 16.506], [9.8, 2.02, 16.304]]}, "notes_on_the_results": {"known_limit": "Where our DFT code holds a lanthanide's 4f shell in the core, it uses pslibrary's PAW files with an added f projector. That projector was set by agreement with VASP, so a repeat in VASP isn't wholly independent. "}, "run_times": ["melt and quench of 2 cells with the learned potential PET-MAD, 64 runs (168 atoms): 2,543 to 5,725 s each on 4 vCPUs (AMD EPYC, Intel Xeon).", "r²SCAN relaxation in our DFT code, 128 runs (168 atoms): 115 to 1,198 s each on 16 vCPUs (AMD EPYC, Intel Xeon).", "HSE06 single point in our DFT code, 4 runs (168 atoms): 693 to 1,513 s each on 16 vCPUs (AMD EPYC, Intel Xeon)."]}